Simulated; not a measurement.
{"formula": "Rh3Pt5", "space_group": "I-4m2", "property": "magnetic ground state among collinear orders", "method": {"name": "r²SCAN", "program": "dft", "known_error": "On metals with no moment on V to Ni or in an f shell in our tests, it told rightly whether a magnet has a net moment or is an antiferromagnet in 4 of 7, gave moments to 7 of 18 that have no magnetic order, and made weak magnets' moments several times too large. Its competing phases and elements may have used any of our builds. Put on one zero, their energies agreed within 0.13 meV per atom in nine of ten, but about one magnetic run in fifty ended in another state."}, "notes": ["The moments are spins alone, and a site's is that within a sphere whose radius is about 0.4 of its atom's shortest bond.", "A label such as Rh1 counts that element's sites, in the structure's order.", "The polarisation is averaged over about 0.1 eV."], "caution": "Some of these results are doubtful; see the notes after them.", "structure": {"cell": {"a": 3.89, "c": 15.615}, "sites": [["Rh", "2a", 0, 0, 0], ["Rh", "4f", 0, 0.5, 0.122], ["Pt", "2b", 0, 0, 0.5], ["Pt", "4e", 0, 0, 0.2507], ["Pt", "4f", 0, 0.5, 0.6236]], "relaxed_in": "r²SCAN", "starting_structure": "a calculated one from the Alexandria database"}, "values": {"magnetic_order": "ferromagnetic", "kind_of_order_is_decided_in_this_method": false, "net_moment_μB_per_formula_unit": 3.48, "magnetisation_T": 0.34, "site_moments_μB": {"Rh1": 0.75, "Rh2": 0.66, "Pt1": 0.4, "Pt2": 0.27, "Pt3": 0.29}, "spin_polarisation_at_fermi_level_percent": 21, "list_of_orders": [{"order": "spins opposed in all of the Pt3–Pt3 pairs at 3.95 Å (0.3 μB on only 3/5 of the Pt)", "energy_meV_per_magnetic_atom": -1.7}, {"order": "parallel spins", "energy_meV_per_magnetic_atom": 0}, {"order": "no moments", "energy_meV_per_magnetic_atom": 5.9}]}, "ground_state": {"method": "r²SCAN", "program": "dft", "energy_above_hull_meV_per_atom": 6}, "notes_on_the_results": {"notes": ["By their coarse meshes of k-points, the list's energies can be several meV off.", "The magnetic order is undecided, since the lowest states are too close to rank with confidence. One of them has opposed spins and no net moment, and the values are for another. DFT often gives a metal weak moments that the real one lacks, so this one's may not be real.", "This is the lowest state found from 64 collinear starts. The list's distances and energies, per magnetic atom, are from rougher runs with fewer k-points, on the structure relaxed from parallel spins. With the full k-points, and relaxed only where that promised a gain, the best other state lies 0.4 meV per magnetic atom higher. The atoms that count as magnetic here are all of the Rh and 1/5 of the Pt.", "Its bands and formation energy have no values with spin–orbit coupling, since the further runs for that didn't find the crystal's magnetic state again.", "The sizes of their spin moments in μB with the coupling, and in brackets without it, are: Rh 0.17 (0.00), net 0.82 (0.00) per formula unit.", "The ground state leaves out spin–orbit coupling, which is strong on Rh, and can change or remove the moments, and with them the order and any gap."]}}